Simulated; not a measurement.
{"formula": "Na3SmY2S6", "space_group": "C2/m", "property": "effective masses", "method": {"name": "r²SCAN without spin–orbit coupling or phonons, as the bare bands' conductivity masses, averaged over each edge's carriers at 300 K", "program": "Our DFT code and BoltzTraP2 26.3.1", "known_error": "We have no test with 4f electrons in the core, and in our tests against HSE06 with spin–orbit coupling, r²SCAN's mean masses were 8% off for the electrons of 12 semiconductors and 13% off for the holes of nine, which were mostly too light."}, "notes": ["A carrier's mass is the harmonic mean over directions.", "The distance to the next band is the least at one k-point, among the states within 0.1 eV of the edge.", "Real 4f levels, which are left out, can lie within the gap, and then take the place of a band edge.", "Coordinates of k are in the reciprocal axes of the conventional cell.", "The remaining notes are on the crystal's structure and ground state.", "Sm is calculated as trivalent, with its 4f electrons held in the core, so their moment and levels are left out. Its PAW file is pslibrary's, regenerated with an added f projector that was set by agreement with VASP.", "Sm's empty 4f level may really lie below the conduction band, and narrow the gap.", "The gap in r²SCAN is usually too narrow, unless a real 4f level lies inside it."], "values": {"electron_mass_mₑ": 0.57, "electron_masses_by_direction_mₑ": {"along b": 0.51, "along a": 0.51, "normal to the ab plane": 0.72}, "electron_density_of_states_mass_mₑ": 1.4, "effective_density_of_conduction_states_at_300_K_per_cm3": 4.2e+19, "conduction_bottom_at": "zone-boundary point k = (0, 1, 0)", "distance_to_the_next_conduction_band_eV": 0.39, "hole_mass_mₑ": 1.2, "hole_masses_by_direction_mₑ": {"along b": 1.1, "along a": 1.1, "normal to the ab plane": 1.6}, "hole_density_of_states_mass_mₑ": 2.5, "effective_density_of_valence_states_at_300_K_per_cm3": 1e+20, "valence_top_at": "Γ", "distance_to_the_next_valence_band_eV": 0.0}, "structure": {"cell": {"a": 6.937, "b": 12.016, "c": 7.017, "beta": 109.26}, "sites": [["Na", "2a", 0, 0, 0], ["Na", "4g", 0, 0.3336, 0], ["Sm", "2d", 0, 0.5, 0.5], ["Y", "4h", 0, 0.1668, 0.5], ["S", "4i", 0.2383, 0, 0.7302], ["S", "8j", 0.2459, 0.3308, 0.7297]], "relaxed_in": "r²SCAN", "starting_structure": "a calculated one from the Alexandria database"}, "ground_state": {"method": "r²SCAN", "program": "our DFT code", "energy_above_hull_meV_per_atom": 1, "magnetic_order_without_4f_moments": "none"}, "notes_on_the_results": {"notes": ["Two bands meet at the valence top, to within 5 meV."]}, "run_times": {"this_property": ["Our DFT code, r²SCAN single point with band energies, 6 runs (12 atoms, 32 k-points): from 9 s (bands at 116 k-points) to 28 s (bands at 264 k-points) on 16 vCPUs (Intel Xeon), summing to 1.8 min.", "BoltzTraP2, band interpolation and Boltzmann transport (12 atoms, 6 bands, 702 irreducible k-points): 45 s on 4 vCPUs (AMD EPYC).", "Together these used 32 vCPU-minutes."]}}